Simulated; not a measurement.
{"formula": "MgSb4Se7", "space_group": "C2/m", "property": "Seebeck coefficient against doping and temperature", "of": {"carriers": "holes"}, "method": {"name": "Boltzmann equation at a constant relaxation time, on r²SCAN's bands with spin–orbit coupling and without rVV10", "program": "The DFT code and BoltzTraP2 26.3.1", "known_error": "In our tests on 18 doped crystals with gaps under 1 eV in r²SCAN, it missed 76 measured coefficients by 24 μV/K in the median, and nine in ten by under 100. Our checks add no k-points between the lines that a note describes, so a value can occasionally be off by several times what they show, above all where many bands cross near an edge, as in a supercell."}, "notes": ["The undoped values hang on the gap, and the coefficient above all on the assumption that electrons and holes have the same relaxation time. At 300 K they hold only for a perfect crystal, since a real one's defects can outnumber so few carriers.", "Each mass is that of one parabolic band with as many holes and the same conductivity or Seebeck coefficient. Those are of the holes alone, and count the undoped crystal's own among them.", "The values without an axis are for grains of all orientations side by side. In so low a symmetry the axes are the conductivity's principal ones, which are found anew at each doping and temperature.", "While one sign of carrier conducts, the coefficient depends on how the relaxation time changes with energy, and not on its length. The second set of values has scattering in proportion to the density of states, which in doped crystals missed measurements by more, nearly always falling short, and sometimes had the wrong sign.", "The highest power factor is sought among the dopings of 10¹⁷ to 10²¹ per cm³ that give the coefficient the carriers' own sign, and leave the Fermi level within 0.5 eV of the gap.", "Doping only moves the Fermi level in the static crystal's bands, which is crude at 10²¹ per cm³. Phonon drag and polarons are left out, and whether the crystal can be so doped or so heated isn't calculated.", "The remaining notes are on the crystal's structure and ground state.", "Without spin–orbit coupling, a narrow gap in r²SCAN+rVV10 of a compound of Sb, Te, Hg or Tl can be too wide as well as too narrow.", "With spin–orbit coupling a gap in r²SCAN+rVV10 is usually too narrow, so it needn't be nearer the real one than the gap without."], "caution": "Some of these results are doubtful; see the notes after them.", "structure": {"cell": {"a": 13.326, "b": 4.019, "c": 12.478, "beta": 105.13}, "sites": [["Mg", "2a", 0, 0, 0], ["Sb", "4i", 0.1251, 0, 0.4384], ["Sb", "4i", 0.3304, 0, 0.155], ["Se", "2d", 0, 0.5, 0.5], ["Se", "4i", 0.0262, 0, 0.7974], ["Se", "4i", 0.2599, 0, 0.6401], ["Se", "4i", 0.3503, 0, 0.9516]], "relaxed_in": "r²SCAN+rVV10", "starting_structure": "a calculated one, made by putting other elements into a structure from the Materials Project or the Crystallography Open Database and relaxing it with the learned potential PET-OMat"}, "values": {"net_doping_per_cm3": [1e+18, 1e+19, 1e+20, 1e+21], "seebeck_coefficient_microvolt_per_K": {"300 K": [505, 327, 194, 70], "600 K": [271, 465, 283, 106], "900 K": [-115, 180, 314, 126]}, "seebeck_coefficient_with_scattering_by_density_of_states_microvolt_per_K": {"300 K": [308, 126, 16, 34], "600 K": [-294, 237, 122, 52], "900 K": [-237, -232, 133, 77]}, "seebeck_coefficient_by_axis_microvolt_per_K": {"best conducting": {"300 K": [521, 342, 202, 69], "600 K": [286, 470, 286, 105], "900 K": [-118, 182, 315, 126]}, "second": {"300 K": [471, 298, 189, 88], "600 K": [167, 471, 297, 128], "900 K": [-152, 131, 327, 143]}, "third": {"300 K": [502, 320, 173, 45], "600 K": [397, 440, 253, 69], "900 K": [26, 281, 284, 90]}}, "conductivity_over_relaxation_time_1e18_per_ohm_m_s": {"300 K": [0.066, 0.62, 5.0, 34], "600 K": [0.067, 0.39, 3.7, 28], "900 K": [0.56, 0.53, 2.9, 23]}, "conductivity_over_relaxation_time_by_axis_1e18_per_ohm_m_s": {"best conducting": {"300 K": [0.11, 1.1, 9.1, 65], "600 K": [0.12, 0.73, 6.9, 54], "900 K": [1.0, 0.99, 5.5, 44]}, "second": {"300 K": [0.048, 0.43, 3.0, 22], "600 K": [0.051, 0.26, 2.4, 21], "900 K": [0.49, 0.42, 2.1, 18]}, "third": {"300 K": [0.037, 0.35, 2.7, 14], "600 K": [0.027, 0.19, 1.7, 11], "900 K": [0.15, 0.18, 1.2, 8.0]}}, "undoped_seebeck_coefficient_microvolt_per_K": {"300 K": -310, "600 K": -193, "900 K": -145}, "undoped_seebeck_coefficient_with_scattering_by_density_of_states_microvolt_per_K": {"300 K": -632, "600 K": -349, "900 K": -232}, "undoped_seebeck_coefficient_by_axis_microvolt_per_K": {"best conducting": {"300 K": -293, "600 K": -187, "900 K": -148}, "second": {"300 K": -437, "600 K": -262, "900 K": -176}, "third": {"300 K": -85, "600 K": -22, "900 K": -10}}, "undoped_conductivity_over_relaxation_time_1e18_per_ohm_m_s": {"300 K": 0.00028, "600 K": 0.073, "900 K": 0.59}, "undoped_conductivity_over_relaxation_time_by_axis_1e18_per_ohm_m_s": {"best conducting": {"300 K": 0.00046, "600 K": 0.13, "900 K": 1.1}, "second": {"300 K": 0.00026, "600 K": 0.067, "900 K": 0.52}, "third": {"300 K": 0.00011, "600 K": 0.023, "900 K": 0.15}}, "undoped_carriers_of_each_sign_per_cm3": {"300 K": 1200000000000000.0, "600 K": 4.3e+17, "900 K": 4.6e+18}, "fermi_level_below_the_valence_band_top_eV": {"300 K": [-0.06, 0.0, 0.08, 0.19], "600 K": [-0.23, -0.11, 0.01, 0.17], "900 K": [-0.31, -0.24, -0.07, 0.14]}, "conductivity_mass_in_electron_masses": {"300 K": [0.43, 0.46, 0.57, 0.83], "600 K": [0.72, 0.72, 0.76, 0.99], "900 K": [0.95, 0.95, 0.98, 1.2]}, "seebeck_mass_in_electron_masses": {"300 K": [1.1, 1.3, 2.0, 2.4], "600 K": [2.0, 2.0, 2.1, 1.9], "900 K": [1.9, 1.9, 1.9, 1.6]}, "highest_power_factor_over_relaxation_time_1e10_W_per_m_K2_s": {"300 K": 24, "600 K": 41, "900 K": 45}, "doping_at_that_power_factor_per_cm3": {"300 K": 4e+20, "600 K": 4e+20, "900 K": 5e+20}, "seebeck_coefficient_at_that_power_factor_microvolt_per_K": {"300 K": 128, "600 K": 174, "900 K": 188}, "gap_of_these_bands_eV": 0.42}, "ground_state": {"method": "r²SCAN+rVV10", "program": "dft", "energy_above_hull_meV_per_atom": 13, "magnetic_order": "none"}, "notes_on_the_results": {"notes": ["The undoped crystal's own electrons and holes change the coefficient by 10 μV/K or more up to 10¹⁸ per cm³ at 600 K and up to 10¹⁹ at 900 K, and the second set's often at heavier doping and lower temperature too. Those values, of which some even have their sign reversed, hang on the gap, and on giving electrons and holes the same relaxation time. r²SCAN usually makes a gap too narrow. HSE06 gives these bands a gap of 0.57 eV.", "The bands have a gap of 0.42 eV, against a gap of 0.55 eV without spin–orbit coupling.", "The sums count the calculated bands' states within 1.2 eV of the band edges, with BoltzTraP2's limit on the Fermi function's argument (fd._FD_XMAX) set to 60. For the second set, our script finds the mean squared velocity at each energy in bins of 0.005 meV, on up to eight randomly shifted k-meshes.", "BoltzTraP2 interpolated the bands from 3,379 k-points that symmetry leaves distinct, and misses further points near the edges by about 1 meV. The crystal's lattice planes lie up to 12.0 Å apart, so each k-point near a band edge was put on a line of 16 across the zone, at right angles to those planes. As a check, the sums were repeated with lines of half as many, and with a Fourier series that is smoother from one line to the next, each time with other random shifts. That changes the given tables of Seebeck coefficients and conductivities by 2% or less, with a coefficient's size taken as at least 86 μV/K and at most 500."]}, "run_times": {"this_property": ["r²SCAN single point, 2 runs (12 atoms): 9 s (36 k-points) and 19 s (120 k-points) on 4 vCPUs (AMD EPYC).", "r²SCAN single point with band energies, 2 runs (12 atoms, 80 k-points): 9 s (bands at 29 k-points) and 18 s (bands at 139 k-points) on 16 vCPUs (AMD EPYC).", "r²SCAN single point with band energies (12 atoms, 80 k-points, bands at 15 k-points): 17 s on 4 vCPUs (AMD EPYC).", "r²SCAN+SOC single point with band energies, 5 runs (12 atoms, 80 k-points): from 23 s (bands at 24 k-points) to 69 s (bands at 133 k-points) on 16 vCPUs, summing to 4.4 min.", "r²SCAN+SOC single point with band energies, 14 runs (12 atoms, 80 k-points): from 64 s (bands at 210 k-points) to 4.3 min (bands at 209 k-points) on 16 vCPUs (Intel Xeon), summing to 35 min.", "BoltzTraP2, band interpolation and Boltzmann transport (12 atoms, 9 bands, 3,379 irreducible k-points): 2.2 min on 16 vCPUs (AMD EPYC).", "BoltzTraP2, band interpolation and Boltzmann transport, 2 runs (12 atoms, 9 bands): 81 s (1,695 irreducible k-points) and 89 s (3,379 irreducible k-points) on 4 vCPUs (AMD EPYC).", "Together these used 11 vCPU-hours."]}}